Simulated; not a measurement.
{"series": "Core levels after adsorption of light diatomic gases on bare AlN(10-10)", "what_changes": "the molecule", "about": "These values are gathered from the members' own records, and the series may have further members that aren't given here. A pair of members is compared in the methods that have both. The methods disagree on it if two put it in opposite orders, each by more than any stated margin, and it's otherwise too close to tell if one is within that margin. Signs are counted likewise. A percentage is null where the mean size is within the margin. Agreement between methods doesn't show that they're right.", "quantities": [{"quantity": "shift from the substrate's own line, of a surface atom that the species has changed, in eV", "methods_and_checks": ["Plane-wave PAW DFT in VASP 6.6.1, as the difference of total energies with and without a core hole, corrected on a surface for the hole's periodic images. Each functional takes the same structure, which r²SCAN+rVV10 in our DFT code relaxed, mostly from a learned potential's proposal. Each element's binding energies are tied to one measured line, so the functionals' agreement on their size shows little, and it's their changes between members that test them. The runs have a frozen core, and on our test molecules r²SCAN's 2p shifts of Al, Si, P and S were on average 6 to 7% larger than all-electron PySCF's, by up to 0.6 eV, and some metals' were off by as large a share or more. A small shift whose initial- and final-state parts nearly cancel can be off by a larger one. A member with unlike atoms of an element gives the sort that its note names. Unless the quantity names an element, that atom can be of another element from one member to the next, as the one that binds comes first. Outside metals each face has its own zero, its vacuum level, so a change of binding energy between faces includes that of their potentials, and spectra wouldn't show it as it stands. Members can differ in their site and coverage, and their own records have the known errors."], "members": [{"member": "N2", "note": "2p3/2 of surface Al bonded to 3 N, and to N of the species; its sort is unchecked against measurements", "r²SCAN": 0.85, "HSE06": 0.91, "PBEsol": 0.81}, {"member": "CO", "note": "2p3/2 of surface Al bonded to 3 N, and to C of the species; its sort is unchecked against measurements", "r²SCAN": 0.58, "HSE06": 0.65, "PBEsol": 0.54}], "agreement": {"margin": 0.1, "all methods": {"on_each_member's_sign": {"agree": 2, "disagree": 0}, "on_each_pair's_order": {"agree": 1, "disagree": 0}}, "HSE06 against r²SCAN": {"on_each_member's_sign": {"agree": 2, "disagree": 0}, "on_each_pair's_order": {"agree": 1, "disagree": 0}, "mean_difference": 0.065, "mean_absolute_difference_as_percent_of_the_mean_size": 9.1, "mean_absolute_difference_in_changes_between_members_as_percent_of_their_mean_size": 3.7}, "PBEsol against r²SCAN": {"on_each_member's_sign": {"agree": 2, "disagree": 0}, "on_each_pair's_order": {"agree": 1, "disagree": 0}, "mean_difference": -0.04, "mean_absolute_difference_as_percent_of_the_mean_size": 5.6, "mean_absolute_difference_in_changes_between_members_as_percent_of_their_mean_size": 0.0}}}]}